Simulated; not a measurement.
{"formula": "Co3Ru", "space_group": "P-6m2", "property": "dilute substitutional solute", "of": {"solute": "Cu"}, "method": {"name": "r²SCAN supercell, relaxed in a fixed cell and corrected for its strain", "program": "dft", "known_error": "In pure non-magnetic metals, plain r²SCAN missed 22 measured heats of solution by 0.13 eV on average and up to 0.5, 32 changes of volume by 0.6 Å³ and up to 3.8, with transition metals' the worst, and 18 bindings with a vacancy by 0.07 eV and up to 0.2, and all three heats at saturation were 0.3 to 0.7 eV too high; no compound was checked; no magnet was checked in this functional."}, "notes": ["One atom of Cu took the place of one of Ru or Co in an antiferromagnetic supercell of 104 atoms that repeats every 9.3 Å, and the atoms were relaxed in the fixed cell. Each of three unlike sites was calculated.", "No site between the atoms was calculated. Each relaxation kept its starting symmetry, so a lower form with less would have been missed. Zero-point motion and the entropy of vibrations are left out.", "An element's sites are numbered in the order in which the structure lists them.", "The remaining notes are on the crystal's structure and ground state.", "r²SCAN puts the magnetic metals Cr, Fe and Co too low in energy beside many of their compounds, so one that has been made can seem unstable, most of all where that element is among its competing phases.", "r²SCAN can give a metal moments that are too large, or that the real one lacks, and can choose the wrong order."], "caution": "The crystal's structure or ground state is in some doubt; see the notes after the results.", "structure": {"cell": {"a": 2.574, "c": 8.062}, "sites": [["Co", "1a", 0, 0, 0], ["Co", "2h", "1/3", "2/3", 0.2428], ["Ru", "1b", 0, 0, 0.5]], "relaxed_in": "r²SCAN", "starting_structure": "an ordered model of a disordered alloy, made by putting other elements into a structure from the Materials Project or the Crystallography Open Database and relaxing it with the learned potential PET-OMat"}, "values": {"replaces": "Ru", "heat_of_solution_from_its_element_eV": -0.12, "chemical_potential_of_the_replaced_atom_for_that_heat_from_its_element_eV": 0.0, "heat_of_solution_at_saturation_eV": -0.12, "change_of_volume_Å3_per_solute_atom": -2.3}, "ground_state": {"method": "r²SCAN", "program": "dft", "energy_above_hull_meV_per_atom": 150, "magnetic_order": "antiferromagnetic"}, "notes_on_the_results": {"notes": ["Its heat of solution on Ru is −0.12 eV, counted from fcc Cu (space group Fm-3m), so dissolving it gives off heat. That is for the growth of the host that favours the solute most, with a chemical potential, counted from the element at 0 K, of 0.00 eV for Ru, in equilibrium with elemental Co. It would be 0.24 eV on Co1 and 0.43 eV on Co2, in the growth that favours each. None of the compounds of Cu that were calculated would form first in that growth, so the heat at saturation is the same. With little or no cost even then, it may dissolve far beyond the dilute limit, or form a compound that isn't listed. The host lies 150 meV per atom above its competing phases, which set the chemical potentials. Its own atoms' are on average that much higher, and one element's may be several times that, which would shift the heats.", "Relaxing moves the nearest atoms: 6 Co by under 0.01 Å on average; 6 Ru by 0.02 Å inwards on average. By the cell's stress and the host's bulk modulus, each atom of Cu would shrink the crystal by 2.3 Å³, or 20% of a mean atom's volume. The Cu has next to no moment.", "The remaining notes are on the crystal's structure and ground state.", "Another structure of this formula, one built by analogy with a form of RuIr₃, in space group I4/mmm, lies 11 meV per atom below the crystal."]}, "run_times": {"this_property": ["Choice of a supercell: 2 s on 16 vCPUs (AMD EPYC).", "r²SCAN single point, 9 runs (spin-polarised): from 1.8 min (8 atoms, 2,184 k-points) to 6.1 min (104 atoms, 18 k-points) on 16 vCPUs (AMD EPYC), summing to 36 min.", "r²SCAN single point, 3 runs (104 atoms, 168 k-points, spin-polarised): 22 to 53 min each on 32 vCPUs, summing to 1.9 h.", "r²SCAN relaxation in a fixed cell, 6 runs (104 atoms, 18 k-points, spin-polarised): from 7.2 min to 8.9 min (both of those: 4 steps) on 16 vCPUs (AMD EPYC), summing to 48 min.", "Together these used 84 vCPU-hours.", "Its runs, timed or not, include those on the perfect crystal, but not any shared ones behind its elements' energies and its competing phases."]}}